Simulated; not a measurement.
{"formula": "Ca(BH4)2", "space_group": "P4_2/m", "property": "spin–orbit splittings at the band edges", "method": {"name": "r²SCAN with spin–orbit coupling", "program": "dft", "known_error": "In our tests on 11 semiconductors with no atom heavier than tellurium, r²SCAN's split-off energies were typically 5% under the measured ones (in Carrier and Wei, arXiv:cond-mat/0403409), while its gaps are usually too narrow, and its spin splittings have had only one test against measurement (Sakano et al., arXiv:1205.3005)."}, "notes": ["The bands, and so the gap, were made self-consistent with spin–orbit coupling, with no atom moved.", "The crystal has an inversion, which with time reversal keeps every level twofold, so no band's spins are split.", "The remaining notes are on the crystal's structure and ground state.", "The gap in r²SCAN is typically 20 to 30% too narrow, by our tests."], "caution": "The crystal's structure or ground state is in some doubt; see the notes after the results.", "values": {"r²SCAN_gap_without_the_coupling_eV": 5.68, "r²SCAN_gap_with_the_coupling_eV": 5.68, "valence_top_at": "M", "conduction_bottom_at": "R", "valence_spin_splitting_meV": 0, "valence_spin_splitting_coefficient_α_eV_Å": 0, "conduction_spin_splitting_meV": 0, "conduction_spin_splitting_coefficient_α_eV_Å": 0}, "structure": {"cell": {"a": 6.686, "c": 4.373}, "sites": [["Ca", "2c", 0, 0.5, 0], ["B", "4j", 0.2794, 0.1844, 0], ["H", "4j", 0.0983, 0.1736, 0], ["H", "4j", 0.3336, 0.011, 0], ["H", "8k", 0.2731, 0.6596, 0.2742]], "relaxed_in": "r²SCAN", "starting_structure": "a calculated one from the Materials Project"}, "ground_state": {"method": "r²SCAN", "program": "dft", "energy_above_hull_meV_per_atom": 9, "magnetic_order": "none"}, "notes_on_the_results": {"notes": ["Without the coupling, neither edge is a threefold level that lies clear of the other bands, so no split-off energy is given.", "The remaining notes are on the crystal's structure and ground state.", "The crystal lies 9 meV per atom above another structure of this formula, one from the Materials Project in space group Fddd."]}, "run_times": {"this_property": ["r²SCAN+SOC single point with band energies (22 atoms, 48 k-points, with a search for the band edges over many further k-points): 7 s on 16 vCPUs (AMD EPYC)."]}}